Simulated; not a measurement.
{"step": "Ru(EtCp)2* → Ru(EtCp)* + (EtCp)*", "covered_by": "CH3CH(CH2)CH3*, 3 in the cell, or 1.9 a nm²", "abbreviations": {"CH3CH(CH2)CH3": "isobutyl, C4H9", "EtCp": "ethylcyclopentadienyl, C7H9"}, "face": "RuAl(100)", "about": "Part of a network of reactions for the thermal atomic layer deposition of RuAl on itself. The slab was cut from the crystal at rev-vdW-DF2's lattice (a = 2.993 Å), and is 8.8 Å thick, with its lowest 57% of atoms held and Al outermost. In rev-vdW-DF2 it had the lowest surface energy of 8 endings of 5 low-index faces that aren't polar, each in its smallest cell, at chemical potentials midway between those of the film's equilibria with its two neighbouring solids. In rev-vdW-DF2's tests of this slab with Cl, CO and an adatom, a finer k-mesh than the energies' moved an energy of adsorption by up to 0.02 eV (0.9%), a wider cell (where the site was the same) by 0.02 eV (0.9%), and more held layers by 0.02 eV (1.2%), where the percentages are of those energies' mean size.", "method": "Plane-wave PAW DFT in our DFT code. rev-vdW-DF2 made the structures and vibrations, from starts that learned potentials proposed, and r²SCAN+rVV10, optB88-vdW and RPBE are single points on those structures. optB88-vdW is close kin to rev-vdW-DF2, so their agreement shows little. RPBE has no dispersion, so it binds large fragments too weakly, to the slab and to each other. A star marks what is adsorbed. Energies are electronic, with no zero-point energy unless they say so. PET-MAD ran with D3 dispersion. The slab is Al72Ru54, with its lowest 72 atoms held, in a cell of 1.61 nm² by 30 Å, with a dipole correction. Its k-mesh is 2×2 shifted for structures and 3×3 for energies, which are extrapolated from a Gaussian smearing of 0.2 eV. Each energy had a search for lower electronic states. rev-vdW-DF2's also tested for a magnet, and the other methods have spin only where it found one. In a bond or a structure the slab's atoms are marked (s) and the layer's (l), and z is from the slab's highest atom under the layer alone. Atoms count as bonded within 1.22 times the sum of their covalent radii plus 0.1 Å, and hollows of different stacking aren't told apart. Wavenumbers are with the slab held still, so by the reduced mass the stretch of a bond to one of its atoms is too low, by up to about half where that atom is much the lighter. The layer is held still too, so the stretch of a heavy atom's bond to one of its light atoms can be several times too low. The layer's copies are spectators, and whatever the equation names is added to them. Every structure has that same count, which stay whole on the slab but are arranged anew, and its energy is taken against the layer alone, as its own search arranged it, which needn't be the lowest way. What is added can squeeze the spectators into the rest of a small cell, which can cost more than on a wide face at this coverage. Only a metal atom that is added, bare or in a complex, may bond to spectators, and not if one of its ligands is their like. Any other bond to one counts as another species, and so as another step. Whether such a layer would form, or last at a process's temperature, isn't tested here. Each reactant and product is at its lowest found, in a cell of its own with the whole layer. But Ru(EtCp)2* was sought by landing the free molecule, so a lower form may lie behind a barrier. A path may pass through such a form, and the values still count from the given one.", "the_layer_alone_in_rev-vdW-DF2": {"copies_by_their_bonds": {"C to 1 Al": 3}}, "search": "The learned potential PET-MAD began 64 scans, and refined the lowest. DFT tried 4 of its lowest paths, and a lower one may exist. Moves between sites, of the spectators too, are taken to be faster than the step.", "known_errors": ["Against 15 barriers of small molecules on Ru, Rh, Ir and NiAl, derived from measurements (three are those of functionals that match molecular beams, one of them RPBE), the mean absolute error was 0.41 eV (46% of the mean size) in rev-vdW-DF2, 0.50 (55%) in r²SCAN+rVV10, 0.35 (39%) in optB88-vdW and 0.16 (18%) in RPBE. On average rev-vdW-DF2 put the 7 from the gas 0.56 eV (77%) too low, the 5 splittings on the surface 0.29 eV (31%) too low and the 3 recombinations 0.28 eV (22%) too high. In rev-vdW-DF2, 29 differences between them of over 0.2 eV (0.87 on average) were 58% off, and 86% had the right sign. So rev-vdW-DF2 missed our pass mark (0.2 eV and 25%, with differences under 50% off and 85% right in sign). RPBE met it. Trends between faces are barely tested. No measured case had a halogen, a precursor or a large ligand, or was on Mo or a silicide.", "In all 26 whole reactions that were checked against tabulated enthalpies (of metal halides, carbonyls and RuO₄), all four methods put the way from the gaseous precursor to the film too far uphill, by a mean 1.6 to 1.9 eV a molecule (47% to 57% of the mean size). Their spread doesn't show this error, and how it's shared among the steps is unknown.", "That check is of clean faces. Among spectators only two values were checked, water's binding among O on Ru and CO's barrier to burning among O on Rh (with 0.44 of a layer, against the measured 0.5), and the mean absolute error was 0.18 eV (20% of the mean size) in rev-vdW-DF2, 0.33 (37%) in r²SCAN+rVV10, 0.18 (21%) in optB88-vdW and 0.27 (30%) in RPBE. These are too few for a pass.", "A lower arrangement may exist. A fragment that is no step's reactant has seldom had such a start.", "Of 161 random states and tops on covered faces, a search twice as long from another seed found one lower by over 0.1 eV for 29 (18%), by 1.12 eV at most, and only a higher one for 25. It found one for 1 of the 2 that had none.", "In 14 random cases with no spin in the narrower cells, VASP's r²SCAN+rVV10 gave the saddles' heights over their two ends within 0.008 eV of this program's on average (1.0% of their mean size), and 0.04 eV at worst."], "outcome": "On the lowest proposed path DFT couldn't converge this step's saddle, so the barrier is only an estimate, which may be too high or too low. The top is no stationary point: DFT relaxed it with its reacting coordinates held where PET-MAD's path was highest, and with springs on any other bond within the adsorbate that was about to part. Its distances from the slab were held too, as a first relaxation slid away from that point or was otherwise unsound. ", "in_rev-vdW-DF2": {"apart": {"Ru(EtCp)2*": "no bond to the slab"}, "at_the_top": {"bonds_to_the_slab_Å": {"Ru1–Al(s)": [2.75], "C32–Al(s)": [2.1]}, "own_bonds_Å": {"C2–C6": 1.53, "Ru1–C9": 2.5, "C6–C9": 1.49, "Ru1–C10": 2.27, "C9–C10": 1.43, "Ru1–C12": 2.17, "C10–C12": 1.43, "Ru1–C14": 2.26, "C12–C14": 1.43, "Ru1–C16": 2.42, "C9–C16": 1.43, "C14–C16": 1.43, "C18–C22": 1.53, "Ru1–C25": 2.34, "C22–C25": 1.49, "C25–C26": 1.47, "C26–C28": 1.36, "Ru1–C30": 2.13, "C28–C30": 1.44, "Ru1–C32": 2.17, "C25–C32": 1.44, "C30–C32": 1.48, "Ru1–H33": 1.79, "C32–H33": 1.27}, "bader_charge_e": -1.17, "bader_charges_e": {"Ru1": 0.13, "C2": 0.01, "C6": 0.04, "C9": -0.07, "C10": -0.14, "C12": -0.1, "C14": -0.1, "C16": -0.1, "C18": 0.02, "C22": 0.07, "C25": -0.09, "C26": -0.05, "C28": -0.04, "C30": -0.15, "C32": -0.58}, "work_function_eV": {"the_layer_alone": 3.75, "with_it": 3.61}, "wavenumbers_cm-1": "28 52 69 74 80 91 96 107 113 131 134 160 168 173 191 201 217 241 273 324 345 356 386 414 435 553 570 588 599 618 653 673 705 748 754 773 783 817 821 827 844 868 873 880 896 923 950 965 1002 1005 1024 1024 1031 1040 1041 1049 1061 1096 1189 1194 1220 1229 1239 1268 1295 1305 1324 1337 1340 1353 1360 1375 1383 1406 1417 1425 1430 1433 1443 1462 1514 1706 2762 2896 2907 2919 2960 2975 2981 2995 3003 3005 3015 3062 3090 3127 3129 3141 3153", "to_the_nearest_spectators_Å": ["H24–H(l) 2.03", "H7–H(l) 2.21", "H21–H(l) 2.23"]}}, "notes": ["In RPBE the reactant lies above the free molecule at this structure, so barriers and rates from that state mean little there."], "run_times": ["a search for a fragment's layers with the learned potential PET-MAD (269 atoms): 10,760 s on 16 vCPUs (AMD EPYC).", "anneals by molecular dynamics, and relaxations with a learned potential, and not DFT (165 atoms): 103 s on one shared H100.", "relaxations with a learned potential, and not DFT (165 atoms): 2 s on one shared H100.", "rev-vdW-DF2 relaxation of a slab in our DFT code, 4 runs (165 atoms): 365 to 1,271 s each on 16 vCPUs (AMD EPYC, Intel Xeon).", "rev-vdW-DF2 single point on a slab in our DFT code, with a search for lower electronic states, 3 runs (165 atoms): 59 to 445 s each on 16 vCPUs (AMD EPYC, Intel Xeon).", "a search for a fragment's poses with the learned potential PET-MAD (159 atoms): 1,028 s on 16 vCPUs (AMD EPYC).", "a search for a step's saddles with the learned potential PET-MAD, 2 runs (159 to 198 atoms): 7,692 to 8,593 s each on 16 vCPUs (Intel Xeon).", "a search for a fragment's poses among spectators with the learned potential PET-MAD (198 atoms): 1,104 s on 16 vCPUs (Intel Xeon).", "rev-vdW-DF2 search for a saddle and its ends in our DFT code, with the learned potential PET-MAD choosing the steps (198 atoms): 13,771 s on 16 vCPUs (AMD EPYC).", "r²SCAN+rVV10 single point on a slab in our DFT code, with a search for lower electronic states, 2 runs (165 to 198 atoms): 308 to 387 s each on 16 vCPUs (AMD EPYC).", "optB88-vdW single point on a slab in our DFT code, with a search for lower electronic states, 2 runs (165 to 198 atoms): 137 to 153 s each on 16 vCPUs (AMD EPYC).", "RPBE single point on a slab in our DFT code, with a search for lower electronic states, 2 runs (165 to 198 atoms): 91 to 133 s each on 16 vCPUs (AMD EPYC, Intel Xeon).", "rev-vdW-DF2 relaxation of a held top in our DFT code, with the learned potential PET-MAD choosing the steps (198 atoms): 419 s on 16 vCPUs (AMD EPYC).", "rev-vdW-DF2 single point on a slab in our DFT code, with a search for lower electronic states (198 atoms): 187 s on 32 vCPUs (AMD EPYC).", "a run of our DFT code that needed more memory, 3 runs (198 atoms): 829 to 2,334 s each on 16 vCPUs (AMD EPYC, Intel Xeon).", "rev-vdW-DF2 force constants of an adsorbate by finite differences in our DFT code, 3 runs (198 atoms): 908 to 3,203 s each on 32 vCPUs (AMD EPYC, Intel Xeon).", "rev-vdW-DF2 force constants of an adsorbate by finite differences in our DFT code, 3 runs (198 atoms): 1,575 to 2,520 s each on 16 vCPUs (AMD EPYC, Intel Xeon)."]}